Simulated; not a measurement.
{"fragment": "IrO", "formula": "IrO", "face": "Ir(111)", "about": "Part of a network of reactions for the thermal atomic layer deposition of Ir on itself. The slab was cut from the crystal at rev-vdW-DF2's lattice (a = 3.859 Å), and is 11.1 Å thick, with its lowest 67% of atoms held. In rev-vdW-DF2's tests of this slab with Cl, CO and an adatom, a finer k-mesh than the energies' moved an energy of adsorption by up to 0.02 eV (1.0%), a wider cell (where the site was the same) by 0.05 eV (2.3%), and more held layers by 0.06 eV (2.9%), where the percentages are of those energies' mean size.", "method": "Plane-wave PAW DFT. rev-vdW-DF2 made the structures and vibrations, from starts that learned potentials proposed, and r²SCAN+rVV10, optB88-vdW and RPBE are single points on those structures. optB88-vdW is close kin to rev-vdW-DF2, so their agreement shows little, and RPBE has no dispersion, so it binds large fragments too weakly. A star marks what is adsorbed. Each fragment is alone in its cell on a clean face, where a film that grows is crowded and rough. Energies are electronic, with no zero-point energy unless they say so. The slab is Ir96, with its lowest 64 atoms held, in a cell of 1.03 nm² by 27.5 Å, with a dipole correction. Its k-mesh is 2×2 shifted for structures and 3×3 shifted for energies, which are extrapolated from a Gaussian smearing of 0.2 eV. Each energy had a search for lower electronic states. rev-vdW-DF2's also tested for a magnet, and the other methods have spin only where it found one. Free molecules and solids were relaxed in rev-vdW-DF2 too, in cells and meshes of their own, and each method has one cutoff for them and the slab. Atoms count as bonded within 1.22 times the sum of their covalent radii plus 0.1 Å, and hollows of different stacking aren't told apart. Wavenumbers are with the slab held still, so by the reduced mass the stretch of a bond to one of its atoms is too low, by up to about half where that atom is much the lighter.", "search": "The learned potential PET-MAD relaxed 40 starts, which were made by docking it at random sites. It then tried 16 changes to the lowest. Another learned potential relaxed 48 more starts. DFT relaxed 2 of the proposed structures.", "known_errors": ["Against 9 binding energies of H, O and small molecules on Ru, Rh and Ir, derived from measurements, the mean absolute error was 0.33 eV (29% of the mean size) in rev-vdW-DF2, 0.49 (43%) in r²SCAN+rVV10, 0.33 (29%) in optB88-vdW and 0.29 (25%) in RPBE. In rev-vdW-DF2, all of them were too strong. RPBE's error is mostly that of NH₃ and two alkanes, which it binds too weakly or not at all. In rev-vdW-DF2, 7 differences between them of over 0.2 eV (0.61 on average) were 25% off, and 100% had the right sign. So rev-vdW-DF2 missed our pass mark (0.2 eV and 25%, with differences under 50% off and 85% right in sign). Trends between faces are barely tested. No measured case had a halogen, a precursor or a large ligand, or was on Mo or a compound.", "In all 26 whole reactions that were checked against tabulated enthalpies (of metal halides, carbonyls and RuO₄), all four methods put the way from the gaseous precursor to the film too far uphill, by a mean 1.6 to 1.9 eV a molecule (47% to 57% of the mean size). Their spread doesn't show this error, and how it's shared among the steps is unknown.", "A random 75 early fragments were searched again, about three times as hard and from another seed. In rev-vdW-DF2 that found a state over 0.1 eV lower (3% of a mean formation energy) in 6 of them, by at most 0.8 eV. The larger ones among them had had about 50 to 65 starts on PET-MAD, where later ones have 112."], "formation_energy_eV": {"reaction": "Ir(solid) + H2O(g) → IrO* + H2(g)", "rev-vdW-DF2": 1.27, "r²SCAN+rVV10": 1.35, "optB88-vdW": 1.15, "RPBE": 1.26, "range": "0.20 eV, 16% of their mean size (0.20 eV without RPBE)", "signs": "agree"}, "in_rev-vdW-DF2": {"bonded": "Ir to 3 Ir", "bonds_to_the_slab_Å": {"Ir1–Ir(s)": [2.47, 2.47, 2.47]}, "own_bonds_Å": {"Ir1–O2": 1.71}, "bader_charge_e": -0.05, "bader_charges_e": {"Ir1": 0.58, "O2": -0.62}, "work_function_eV": {"clean": 5.75, "with_it": 6.12}, "d_band_centre_of_the_bonded_atoms_when_clean_eV": -2.13, "largest_move_of_a_slab_atom_Å": 0.12, "wavenumbers_cm-1": "74 77 155 156 159 922", "poses_and_their_eV_above_it_on_the_structures_mesh": [["Ir to 3 Ir", 0.0], ["Ir to 3 Ir", 0.28]], "structure_Å": "Ir1 0.00 0.00 1.87; O2 0.00 0.00 3.58; Ir(s) -1.46 -0.83 0.06; Ir(s) 1.45 -0.84 0.06; Ir(s) -0.02 1.68 0.06"}, "run_times": ["a search for a fragment's poses with the learned potential PET-MAD (98 atoms): 117 s on 16 vCPUs (AMD EPYC).", "relaxations with a learned potential, and not DFT (98 atoms): 4 s on one shared H100.", "rev-vdW-DF2 relaxation of a slab, 3 runs (96 to 98 atoms): 58 to 149 s each on 16 vCPUs (AMD EPYC).", "rev-vdW-DF2 single point on a slab, with a search for lower electronic states, 3 runs (96 to 98 atoms): 30 to 568 s each on 16 vCPUs (AMD EPYC).", "r²SCAN+rVV10 single point on a slab, with a search for lower electronic states, 2 runs (96 to 98 atoms): 206 to 307 s each on 16 vCPUs (AMD EPYC).", "optB88-vdW single point on a slab, with a search for lower electronic states, 2 runs (96 to 98 atoms): 52 to 65 s each on 16 vCPUs (AMD EPYC).", "RPBE single point on a slab, with a search for lower electronic states, 2 runs (96 to 98 atoms): 39 to 49 s each on 16 vCPUs (AMD EPYC).", "rev-vdW-DF2 force constants of an adsorbate by finite differences in the DFT code (98 atoms): 273 s on 16 vCPUs (AMD EPYC)."]}